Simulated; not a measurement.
{"formula": "SrEuAg2Sb2", "space_group": "P-3m1", "property": "electric field gradients and quadrupole couplings", "method": {"name": "r²SCAN+rVV10", "program": "dft", "known_error": "In our tests on 74 crystals, none a known magnet or with a U, 83 quadrupole couplings lay typically 10% from the measured ones, but small ones can be far off, and in four salts with nearly degenerate d orbitals Fe's Mössbauer splittings were mostly 1.6 to 3 times too large."}, "notes": ["The gradients are for atoms at rest. Vzz is the tensor's principal value of largest size. A coupling is the size of eQVzz/h, for the isotope's tabulated quadrupole moment Q (Stone, IAEA, INDC(NDS)-0833, 2021).", "Spin–orbit coupling is left out, which can move the gradients at and beside Eu and Sb. In our tests it moved some heavy elements' by next to nothing, and Bi's in Bi₂Se₃ by over half.", "We haven't compared a gradient at Eu with measurement, so the known error doesn't cover it.", "The gradients are those of the magnetic state, whose order, uneven filling of the orbitals or slight distortion can give a site a gradient or an asymmetry that the structure's symmetry forbids. Where it makes a site's atoms differ, the largest is given. An NQR line leaves out the hyperfine field of that order, which would split it.", "The remaining notes are on the crystal's structure and ground state.", "r²SCAN can make the volume of a compound of divalent Eu 5% too small."], "caution": "Some of these results are doubtful; see the notes after them.", "values": {"sites": {"Sr": {"Vzz_1e21_V_per_m2": -0.05, "asymmetry": 0.0, "isotope": "87Sr", "quadrupole_coupling_size_MHz": 0.401, "highest_NQR_line_MHz": 0.067}, "Eu": {"Vzz_1e21_V_per_m2": 1.17, "asymmetry": 0.0, "isotope": "151Eu", "quadrupole_coupling_size_MHz": 25.6, "highest_NQR_line_MHz": 7.68}, "Ag": {"Vzz_1e21_V_per_m2": 14.9, "asymmetry": 0.0}, "Sb": {"Vzz_1e21_V_per_m2": -13.5, "asymmetry": 0.0, "Vzz_axis": "along c", "isotope": "121Sb", "quadrupole_coupling_size_MHz": 178, "highest_NQR_line_MHz": 53.3}}}, "structure": {"cell": {"a": 4.751, "c": 8.368}, "sites": [["Sr", "1a", 0, 0, 0], ["Eu", "1b", 0, 0, 0.5], ["Ag", "2d", "1/3", "2/3", 0.2623], ["Sb", "2d", "1/3", "2/3", 0.7437]], "relaxed_in": "r²SCAN+rVV10", "starting_structure": "a calculated one from the Open Quantum Materials Database"}, "ground_state": {"method": "r²SCAN+rVV10", "program": "dft", "energy_above_hull_meV_per_atom": 2, "magnetic_order": "antiferromagnetic", "kind_of_order_is_decided_in_this_method": false}, "notes_on_the_results": {"notes": ["By Löwdin's projections, Sb's p orbital along the axis of Vzz holds 1.44 electrons, and the two across it 1.30 each on average. These counts move charge from anions to cations, so they compare only between sites with like neighbours, and to about 0.03 electron. In our tests an imbalance of under 0.2 electron followed the gradient poorly.", "At Sr, Eu and Ag, a coarser mesh of k-points may change the gradient by up to a quarter, or by 0.04 × 10²¹ V/m² where it is small.", "The remaining notes are on the crystal's structure and ground state.", "The magnetic order is undecided, since the lowest states are too close to rank with confidence.", "r²SCAN puts europium's filled 4f states too high, which often closes a gap. In that functional the crystal's electrons nearly fill whole bands, so the real one may well be a semiconductor.", "Spin–orbit coupling takes the ground state's density of states at the Fermi level from 0.09 to 0.22 per eV per atom.", "r²SCAN+rVV10 can choose the wrong magnetic order in a metal."]}, "run_times": {"this_property": ["r²SCAN+rVV10 single point with electric field gradients, 2 runs (12 atoms, spin-polarised): 21 s (324 k-points) and 45 s (784 k-points) on 16 vCPUs.", "r²SCAN+rVV10 single point (12 atoms, 324 k-points, spin-polarised): 37 s on 16 vCPUs (Intel Xeon).", "Together these used 27 vCPU-minutes."]}}